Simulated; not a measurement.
{"property": "adsorption energy", "adsorbate": "SH", "adsorbate_name": "sulfanyl radical", "adsorbate_formula": "HS", "surface": "α-cristobalite SiO₂(101) with 4.9 single silanols per nm²", "series": ["Adsorption of SH on the metals, nitrides and oxides that meet in selective deposition, changing the surface"], "definition": "The energy of the slab with one adsorbate, less those of the relaxed clean slab and the free adsorbate, so that a negative one means binding. It has no zero-point, thermal or spin–orbit term.", "method": "Plane-wave PAW DFT, with a dipole correction and Gaussian smearing of 0.01 eV, extrapolated to none. r²SCAN+rVV10 relaxed the slabs at a cutoff of 570 eV with the Γ point. rev-vdW-DF2, RPBE-D3, HSE06-D3 and ωB97M-V are self-consistent single points on those structures, at 510 eV (570 for ωB97M-V). D3 is the dftd3 library's, with zero damping for RPBE and Becke–Johnson damping for HSE06. The free adsorbate is in a box, at Γ. The DFT code's cutoffs are the middle of a smooth edge, and its single points have its search for lower electronic states. Its runs with the adsorbate are spin-polarised, with the total moment held.", "slab": "The slab was cut from the bulk crystal, with two sheets of tetrahedra. Its lowest layers are held at the bulk's places, and their cut bonds are capped with H. Its top was annealed with the learned potential PET-MAD-S 1.6, and r²SCAN+rVV10 then chose among several forms. Its cell has 64 O, 32 Si and 16 H, and one adsorbate on one side, which is 0.61 per nm².", "search": "The learned potential PET-MAD with D3 proposed poses from 80 starts and 24 further moves. DFT took a few steps in 11 trials, and went on to relax 5. The search was for the whole molecule, and didn't look for its reactions, whose products may lie much lower. Starts were put in contact, so a barrier may lie between the gas and a structure here.", "known_errors": "Against 14 measured energies of small molecules on hydroxylated silica, r²SCAN+rVV10 failed our check. It missed them by 0.51 eV on average (95% of their mean), mostly binding too strongly, and changes between like cases by 0.30 eV (326%). The other methods' errors in the energies were 83% in rev-vdW-DF2, 78% in RPBE-D3, 101% in HSE06-D3 and 93% in ωB97M-V. All but one of those cases set a powder against the best site of a small patch of glass, which has deep hollows and strained Si. They leave out additions across a Si–O bond, by a rule made after the first results. On quartz, the one crystal, r²SCAN+rVV10's error was 5%. None of those adsorbates was a radical or a reactive fragment. In 76 adsorptions of molecules on silicon and, less often, its oxide and nitride, mostly weak ones, the mean differences from our values corrected to CCSD(T) were 8% (0.05 eV) for r²SCAN+rVV10, 10% for rev-vdW-DF2, 12% for ωB97M-V, 15% for RPBE-D3 and 17% for HSE06-D3. In 70 random cases, two searches that were at least as thorough as this one differed by over 0.05 eV in five (by up to 1.2 eV, or about 50%), and in a sixth only one of them found a minimum with the molecule whole. So a lower structure is missed in a few per cent or more. In 25 cases, 1.3 to 2 times the area moved the energy by 0.02 eV on average (1%), and 0.19 at most. In 27 cases on nine crystalline faces, a slab half as thick again moved it by 0.01 eV on average (1%) and 0.08 at most, but on rutile TiO₂(110) the thickness moved it by up to 0.3 eV (12%).", "adsorption_energy_eV": {"r²SCAN+rVV10": -0.41, "rev-vdW-DF2": -0.4, "RPBE-D3": -0.33, "HSE06-D3": -0.44, "ωB97M-V": -0.26}, "agreement": "The 5 functionals agree on the sign. They span 0.18 eV, or 44% of r²SCAN+rVV10's value.", "in_r²SCAN+rVV10": {"geometry": {"about": "A bond here is a distance within 0.4 Å of the sum of two covalent radii, or 0.3 Å with H.", "binding": "No atom of it is within bonding distance of the surface. It donates 1 hydrogen bond and accepts 1 hydrogen bond.", "hydrogen_bonds_ang": [{"adsorbate S–H···O": 2.14}, {"surface O–H···S": 2.22}], "height_of_its_lowest_S_over_the_outermost_O_ang": 1.78, "its_most_changed_bonds_free_and_adsorbed_ang": {"S–H": [[1.344, 1.352]]}, "largest_move_in_the_slab_but_for_H_ang": {"O": 0.31}, "shortest_distance_to_its_periodic_images_ang": 11.98}, "parts_of_the_energy_eV": {"straining_the_slab": 0.11, "straining_the_adsorbate": 0.0, "joining_the_two_in_those_shapes": -0.52}, "rVV10's_term_within_the_whole_eV": -0.09, "bader_charges_e": {"net_on_the_adsorbate's_atoms": 0.03, "at_its_closest_bonds_before_and_after": {"adsorbate H": [-0.01, 0.08], "surface O (which had bonds to 1 H and 1 Si)": [-1.46, -1.45], "surface H (which had bonds to 1 O)": [0.62, 0.62], "adsorbate S": [0.01, -0.06]}}, "dipole_of_the_free_adsorbate_debye": 0.78, "shift_of_the_vacuum_level_on_adsorption_eV": -0.07, "moments_muB": {"free_adsorbate": 1.0, "clean_slab": 0.0, "slab_with_the_adsorbate": 1.0, "of_which_on_the_adsorbate_by_hirshfeld": 0.94}, "vibrations": {"about": "Harmonic and unscaled. The slab is fixed. Modes against the surface are rough, and those under 100 cm⁻¹ aren't listed.", "free_per_cm": [2689], "adsorbed_per_cm": [2599, 437, 341, 109], "change_of_zero_point_energy_on_adsorption_eV": 0.06}, "other_relaxed_structures": [{"binding": "No atom of it is within bonding distance of the surface. It accepts 1 hydrogen bond.", "energy_from_the_same_zero_eV": -0.36}], "structure": {"about": "In Å, from the slab's nearest atom, with z along the outward normal.", "cell_ang": [[12.857, 0.0, 0.0], [-2.052, 12.692, 0.0], [0.0, 0.0, 25.0]], "adsorbate": ["S -1.91 2.03 2.06", "H -1.33 1.20 1.16"], "nearest_atoms_of_the_slab": ["O 0.00 0.00 0.00", "H -3.35 2.89 0.62", "H 0.91 0.10 0.32", "O -0.23 3.65 0.37", "H 0.56 3.56 0.90", "O -3.84 3.35 -0.10", "O -3.09 1.22 -1.57", "Si -0.18 -0.59 -1.51", "O -1.73 -0.95 -1.77", "Si -3.20 -0.33 -2.00"]}}, "orbital_levels_from_the_vacuum_eV": {"about": "A thin slab's edges differ from a thick crystal's, and may be those of either face. An empty level within 1.2 eV of the vacuum is left out.", "r²SCAN+rVV10": {"clean_slab_over_the_whole_zone": {"highest_filled": -8.31, "lowest_empty": -1.59}, "free_adsorbate": {"highest_filled": -6.42, "lowest_empty": -5.19}, "with_the_adsorbate_on_the_mesh": {"highest_filled": -6.77, "lowest_empty": -5.12, "shares_of_those_on_the_adsorbate": [0.84, 0.9]}}, "HSE06": {"clean_slab_over_the_whole_zone": {"highest_filled": -9.17, "lowest_empty": -1.4}, "free_adsorbate": {"highest_filled": -7.06, "lowest_empty": -4.88}, "with_the_adsorbate_on_the_mesh": {"highest_filled": -7.36, "lowest_empty": -4.76, "shares_of_those_on_the_adsorbate": [0.85, 0.9]}}}, "runs_below": "They are those on the slab with its adsorbate, and any that ran out of memory. The references' had like inputs, and are left out with their warnings. The first steps were stopped after six on purpose, which the DFT code can call a failure.", "run_times": ["search for poses with the learned potential PET-MAD-S 1.6.0 and D3 (114 atoms): 1,133 s on 16 vCPUs (AMD EPYC).", "r²SCAN+rVV10 first steps from several poses in the DFT code, 3 runs (114 atoms): 318 to 961 s each on 8 vCPUs (AMD EPYC).", "r²SCAN+rVV10 relaxation, 5 runs (114 atoms): 141 to 2,067 s each on 8 vCPUs (AMD EPYC, Intel Xeon).", "r²SCAN+rVV10 forces at displaced structures, for vibrations, in the DFT code (114 atoms): 647 s on 8 vCPUs (AMD EPYC).", "r²SCAN+rVV10 single point, 2 runs (114 atoms): 207 to 239 s each on 8 vCPUs (AMD EPYC).", "rev-vdW-DF2 and RPBE single points (114 atoms): 88 s on 8 vCPUs (AMD EPYC).", "HSE06 single point (114 atoms): 749 s on 8 vCPUs (AMD EPYC).", "run in the DFT code that needed more memory: 211 s on 8 vCPUs (AMD EPYC).", "run in the DFT code that needed more memory: 2,677 s on 16 vCPUs (Intel Xeon).", "ωB97M-V single point (114 atoms): 1,474 s on 32 vCPUs (Intel Xeon)."]}